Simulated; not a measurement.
{"formula": "Sr2CuWO6", "space_group": "I4/m", "property": "effective masses", "method": {"name": "r²SCAN without spin–orbit coupling or phonons, as the bare bands' conductivity masses, averaged over each edge's carriers at 300 K", "program": "The DFT code and BoltzTraP2 26.3.1", "known_error": "We have no test on magnets, whose masses depend strongly on the functional."}, "notes": ["A carrier's mass is the harmonic mean over directions.", "The distance to the next band is the least at one k-point, among the states within 0.1 eV of the edge.", "The masses are averaged over magnetic domains.", "The moments are held in their order, which a real crystal may have lost at 300 K. Another order, even of nearly the same energy, can halve or double a heavy mass.", "Values are capped at 50 mₑ. A heavier mass is only rough, and the interpolation's noise can make it far too light.", "The remaining notes are on the crystal's structure and ground state.", "r²SCAN can choose the wrong magnetic order, or give one to a crystal that really has none."], "caution": "Some of these results are doubtful; see the notes after them.", "structure": {"cell": {"a": 5.391, "c": 8.543}, "sites": [["Sr", "4d", 0, 0.5, 0.25], ["Cu", "2a", 0, 0, 0], ["W", "2b", 0, 0, 0.5], ["O", "4e", 0, 0, 0.2753], ["O", "8h", 0.2062, 0.3, 0]], "relaxed_in": "r²SCAN", "starting_structure": "a measured one from the Crystallography Open Database"}, "values": {"electron_mass_mₑ": 2.4, "electron_masses_by_direction_mₑ": {"in the ab plane": 1.6, "along c": "over 50"}, "electron_density_of_states_mass_mₑ": 7.0, "effective_density_of_conduction_states_at_300_K_per_cm3": 4.7e+20, "distance_to_the_next_conduction_band_of_its_spin_eV": 1.5, "hole_mass_mₑ": 1.8, "hole_masses_by_direction_mₑ": {"in the ab plane": 7.0, "along c": 0.72}, "hole_density_of_states_mass_mₑ": 6.1, "effective_density_of_valence_states_at_300_K_per_cm3": 3.8e+20, "distance_to_the_next_valence_band_of_its_spin_eV": 0.32}, "ground_state": {"method": "r²SCAN", "program": "dft", "energy_above_hull_meV_per_atom": 24, "magnetic_order": "antiferromagnetic"}, "notes_on_the_results": {"notes": ["Electrons: 1.57 mₑ in the ab plane and 790 along c, with a harmonic mean of 2.36. Their density-of-states mass, with all bands and valleys, is 7.03 mₑ. At the edge's own wavevector, the next band of its spin lies 1.78 eV higher. Among the states within 0.1 eV of the edge, that vertical distance falls to about 1.50 eV.", "The gap of these bands, 1.18 eV, is well under HSE06's, 3.68, but HSE06 can overstate the gaps of such compounds, so either may be the nearer.", "The magnetic cell is twice as large as the crystal's primitive cell. That folds the bands, so the next band can be the same one, brought from another wavevector.", "The remaining notes are on the crystal's structure and ground state.", "Learned potentials relaxed some other structures of this formula and put them higher, and DFT didn't calculate them, so one may still be lower.", "Without a U, the gap in r²SCAN of a compound with moments on an open d shell can be several times too narrow."]}, "run_times": {"this_property": ["r²SCAN single point with band energies, 5 runs (20 atoms, 168 k-points, spin-polarised): from 38 s (bands at 114 k-points) to 2.3 min (bands at 320 k-points) on 16 vCPUs, summing to 6.2 min.", "BoltzTraP2, band interpolation and Boltzmann transport (20 atoms, 6 bands, 644 irreducible k-points): 10 s on 4 vCPUs (AMD EPYC).", "Together these used 1.7 vCPU-hours."]}}